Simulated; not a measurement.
{"formula": "Al2O3", "crystal": "Al2O3", "space_group": "R-3c", "property": "how much a point defect lowers the lattice thermal conductivity", "of": {"defect": "Mn on Al's site", "site": "12c (0, 0, 0.1482)", "charge": 1, "unpaired_electrons": 3, "guest's_distance_from_that_site_in_r²SCAN_Å": 0.06, "masses_amu": {"Mn": 54.9, "Al": 27.0}, "1e20_per_cm3_as_percent_of_the_atoms": 0.085}, "series": ["Defects on Al's site in Al2O3, at a charge of +1, as scatterers of heat", "Mn on Al's site in Al2O3, at each charge, as a scatterer of heat", "Mn on Al's site in different crystals, at a charge of +1, as a scatterer of heat"], "method": {"programs": "VASP 6.6.1 for the forces, phono3py 4.13 for three-phonon scattering and the Boltzmann equation, FourPhonon 1.3 for four-phonon scattering, and our own scripts for the sum over the three lowest branches, isotope scattering (by Tamura's formula), relaxations, force constants and T-matrix", "steps": ["The defect's spin and starting structure were taken from a separate search of ours in VASP, among several structures. By that search's energies in r²SCAN, set against HSE06's band edges, this is its stable charge for Fermi levels from 0 to 3.29 eV above the valence-band top, in a gap of 8.11 eV.", "It was relaxed in r²SCAN in supercells of 80 and 160 sites, and from r²SCAN's structure in HSE06 and in PBEsol in 80, each at that method's own lattice constants, in a uniform background charge, with its spin held. Its distances and stretching constants are given for the large supercell in r²SCAN, and for the small one in the other two. ", "In each of those, force constants were calculated for the guest and its first neighbours, and for any far-moved or spin-bearing atoms and their neighbours, by moves of ±0.02 Å, with symmetry used for equivalent atoms. In r²SCAN's small supercell that was done for the nearest 11 atoms, out to about the second neighbours, and every method takes the outer ones' part from there. HSE06 and PBEsol take the change from the small supercell to the large one from r²SCAN. Further out, to about 8 Å, the change in the force constants comes from the defect's strain and the pure crystal's third-order constants.", "Each phonon's rate of scattering is the T-matrix's, which holds to all orders for one defect in an endless crystal (after Mingo and others, 2010). It's averaged over the defect's orientations, multiplied by the concentration, and added to the phonon's other rates. A rate that is given for a frequency is a weighted mean over the phonons within about 12% of it, each scaled to it as the fourth power (or within about 20% and as the square, for the pure crystal's). So near a sharp resonance it can be far from the rate at that very frequency. Mass and bonds interfere, so their separate parts don't add up to the whole. A resonance here is a frequency at which one scattering channel's phase shift rises through an odd multiple of π/2, where that channel scatters as strongly as it can. It may be sharp or very broad, and is counted only if the shift goes on by at least 0.1π before it falls back. The shifts are found with the crystal's spectrum smoothed over about 0.2% of its highest frequency, so a resonance that needs a sharper feature of that spectrum, such as a flat band's edge, isn't counted. In 200 tests on coarser grids of frequencies and wavevectors, 96% gave the same result within 3%. In the others the lowest resonance moved by up to 60%, or was found on only one grid.", "The pure crystal was relaxed in each method, at 0 K and with no thermal expansion. HSE06's was relaxed in r²SCAN with the hybrid's change in the forces and stress added, as found in a supercell of 80 atoms.", "Its harmonic force constants come from moving each atom by ±0.02 Å, in r²SCAN in a supercell of 160 atoms. HSE06's and PBEsol's are those, plus the method's own difference from r²SCAN in 80 atoms. Each supercell has one k-point, away from Γ, and a cutoff of 420 eV. The dipoles' long-range part has VASP's Born charges in PBEsol, and the electronic permittivity in r²SCAN from our DFT code. It's multiplied by 1.01 in HSE06 and 0.92 in PBEsol, as fitted to their distant force constants.", "Its third- and fourth-order constants were fitted to the forces in small, randomly shaken supercells, in r²SCAN and in PBEsol. HSE06 has no fit of its own. It takes r²SCAN's, with the third order multiplied by 0.99, the ratio of the two methods' cubic forces in one shaken supercell.", "The conductivity is the lattice's alone, with three-phonon, four-phonon and natural isotope scattering, and is a mean over directions unless one is named. Relaxation times were summed over a mesh of 2,535 wavevectors, except in the three lowest branches, which our own script summed over 6,000 distinct ones that crowd towards Γ. There the three- and four-phonon rates are interpolated, with the three-phonon ones near Γ calculated on meshes two and four times as fine. For longer waves than were calculated, both are taken to fall as the square of the frequency. What the full solution of the Boltzmann equation adds to the relaxation times' result was taken from a mesh of 441 wavevectors, and the tunnelling between branches was added."], "known_error": "This method missed our pass mark against measurements at 300 K. For 11 impurities that give few free carriers, r²SCAN's added thermal resistivity is typically off by a factor of 1.6, either way, where the mark was 1.5. The worst three are off by 2.5 to 3, and the conductivity itself typically by 22%. Of 21 pairs of their samples that differ clearly, 15 are in the right order. A twelfth impurity gave no result. No oxide is in that check. It's much worse for dopants that give free carriers. For five in Si, 3C-SiC and GaN, the measured added resistivity is typically four times r²SCAN's, and can be far more, probably because the carriers' own scattering is left out. So these values aren't those of a crystal with that many free carriers. The change in the force constants is cut off beyond the nearest atoms, in every method alike. Against r²SCAN's own forces for a frozen sound wave, on ten dopants, that put the bonds' part of the scattering off by about 10% in the middle of the acoustic band, and by a typical factor of 1.5 (2.7 at worst) at the lowest frequencies tested, either way. Against published calculations of 12 defects, r²SCAN's added resistivity is within 40% for nine. For three shallow dopants it's about two to four times smaller than theirs, which we haven't explained."}, "results": {"r²SCAN": {"mean_conductivity_at_300_K_without_free_carriers_W_per_m_K": {"pure": 38.8, "1e17 per cm³": 38.8, "1e18 per cm³": 38.8, "1e19 per cm³": 38.5, "1e20 per cm³": 35.7, "1e21 per cm³": 24.9}, "defects_per_cm3_that_lower_it_by": {"a tenth": 1.3e+20, "half": "over 1e21"}, "with_1e20_defects_per_cm3": {"fall_at_300_K_percent": 8.0, "added_thermal_resistivity_at_300_K_m_K_per_kW": 2.2, "conductivity_at_300_K_with_part_of_the_scattering_W_per_m_K": {"the change of mass alone": 36.0, "the change of the bonds alone": 37.3}, "other_conductivities_W_per_m_K": {"across c, at 300 K": {"pure": 38.9, "with_defects": 35.8}, "along c, at 300 K": {"pure": 38.7, "with_defects": 35.5}, "at 200 K": {"pure": 76.0, "with_defects": 65.7}, "at 400 K": {"pure": 26.5, "with_defects": 25.1}, "at 600 K": {"pure": 16.7, "with_defects": 16.2}, "with boundaries that limit free paths to 20 nm, at 300 K": {"pure": 13.3, "with_defects": 12.4}, "with boundaries that limit free paths to 100 nm, at 300 K": {"pure": 22.5, "with_defects": 20.4}, "with boundaries that limit free paths to 1000 nm, at 300 K": {"pure": 32.2, "with_defects": 29.3}}, "below_which_half_of_the_heat_is_carried_by_relaxation_times_at_300_K": {"frequency_THz": {"pure": 5.1}, "free_path_nm": {"pure": 53}}, "mean_scattering_rates_of_phonons_at_300_K_per_ns": {"2 THz": {"by_the_defects": 0.14, "by_their_mass_alone": 0.084, "by_their_bonds_alone": 0.06, "in_the_pure_crystal": 33}, "3 THz": {"by_the_defects": 0.85, "by_their_mass_alone": 0.52, "by_their_bonds_alone": 0.35, "in_the_pure_crystal": 75}, "4 THz": {"by_the_defects": 3.2, "by_their_mass_alone": 2.2, "by_their_bonds_alone": 1.2, "in_the_pure_crystal": 130}, "6 THz": {"by_the_defects": 31, "by_their_mass_alone": 36, "by_their_bonds_alone": 6.9, "in_the_pure_crystal": 260}, "8 THz": {"by_the_defects": 63, "by_their_mass_alone": 71, "by_their_bonds_alone": 21, "in_the_pure_crystal": 360}, "12 THz": {"by_the_defects": 69, "by_their_mass_alone": 33, "by_their_bonds_alone": 60, "in_the_pure_crystal": 350}}}, "lowest_resonance": "none up to 15 THz, below which over 90% of the pure crystal's heat is carried", "the_guest's_neighbours": [{"to": "3 O", "distance_Å": 1.87, "stretching_constant_eV_per_Å2": 9.6}, {"to": "3 O", "distance_Å": 1.93, "stretching_constant_eV_per_Å2": 6.2}], "Al's_neighbours_in_the_pure_crystal": [{"to": "3 O", "distance_Å": 1.85, "stretching_constant_eV_per_Å2": 6.7}, {"to": "3 O", "distance_Å": 1.97, "stretching_constant_eV_per_Å2": 1.5}], "principal_stiffnesses_against_moving_that_atom_alone_eV_per_Å2": {"Mn": [32.1, 34.1, 34.1], "Al in the pure crystal": [20.3, 23.0, 23.0]}}, "HSE06": {"mean_conductivity_at_300_K_without_free_carriers_W_per_m_K": {"pure": 36.7, "1e17 per cm³": 36.7, "1e18 per cm³": 36.6, "1e19 per cm³": 36.4, "1e20 per cm³": 33.9, "1e21 per cm³": 23.9}, "defects_per_cm3_that_lower_it_by": {"a tenth": 1.4e+20, "half": "over 1e21"}, "with_1e20_defects_per_cm3": {"fall_at_300_K_percent": 7.6, "added_thermal_resistivity_at_300_K_m_K_per_kW": 2.2, "conductivity_at_300_K_with_part_of_the_scattering_W_per_m_K": {"the change of mass alone": 34.1, "the change of the bonds alone": 35.2}, "other_conductivities_W_per_m_K": {"across c, at 300 K": {"pure": 36.7, "with_defects": 34.0}, "along c, at 300 K": {"pure": 36.6, "with_defects": 33.8}, "at 200 K": {"pure": 71.3, "with_defects": 62.1}, "at 400 K": {"pure": 25.2, "with_defects": 23.9}, "at 600 K": {"pure": 15.9, "with_defects": 15.4}, "with boundaries that limit free paths to 20 nm, at 300 K": {"pure": 12.9, "with_defects": 12.0}, "with boundaries that limit free paths to 100 nm, at 300 K": {"pure": 21.5, "with_defects": 19.6}, "with boundaries that limit free paths to 1000 nm, at 300 K": {"pure": 30.5, "with_defects": 27.9}}, "below_which_half_of_the_heat_is_carried_by_relaxation_times_at_300_K": {"frequency_THz": {"pure": 5.1}, "free_path_nm": {"pure": 51}}, "mean_scattering_rates_of_phonons_at_300_K_per_ns": {"2 THz": {"by_the_defects": 0.15, "by_their_mass_alone": 0.087, "by_their_bonds_alone": 0.068, "in_the_pure_crystal": 35}, "3 THz": {"by_the_defects": 0.92, "by_their_mass_alone": 0.54, "by_their_bonds_alone": 0.41, "in_the_pure_crystal": 80}, "4 THz": {"by_the_defects": 3.5, "by_their_mass_alone": 2.3, "by_their_bonds_alone": 1.4, "in_the_pure_crystal": 140}, "6 THz": {"by_the_defects": 33, "by_their_mass_alone": 39, "by_their_bonds_alone": 8.1, "in_the_pure_crystal": 280}, "8 THz": {"by_the_defects": 62, "by_their_mass_alone": 69, "by_their_bonds_alone": 24, "in_the_pure_crystal": 380}, "12 THz": {"by_the_defects": 69, "by_their_mass_alone": 32, "by_their_bonds_alone": 63, "in_the_pure_crystal": 380}}}, "lowest_resonance": "none up to 15 THz, below which over 90% of the pure crystal's heat is carried", "the_guest's_neighbours": [{"to": "3 O", "distance_Å": 1.86, "stretching_constant_eV_per_Å2": 9.1}, {"to": "3 O", "distance_Å": 1.92, "stretching_constant_eV_per_Å2": 6.1}], "Al's_neighbours_in_the_pure_crystal": [{"to": "3 O", "distance_Å": 1.85, "stretching_constant_eV_per_Å2": 6.4}, {"to": "3 O", "distance_Å": 1.97, "stretching_constant_eV_per_Å2": 1.4}], "principal_stiffnesses_against_moving_that_atom_alone_eV_per_Å2": {"Mn": [33.0, 34.7, 34.7], "Al in the pure crystal": [19.9, 22.7, 22.7]}}, "PBEsol": {"mean_conductivity_at_300_K_without_free_carriers_W_per_m_K": {"pure": 35.9, "1e17 per cm³": 35.9, "1e18 per cm³": 35.9, "1e19 per cm³": 35.6, "1e20 per cm³": 33.0, "1e21 per cm³": 22.9}, "defects_per_cm3_that_lower_it_by": {"a tenth": 1.3e+20, "half": "over 1e21"}, "with_1e20_defects_per_cm3": {"fall_at_300_K_percent": 8.1, "added_thermal_resistivity_at_300_K_m_K_per_kW": 2.5, "conductivity_at_300_K_with_part_of_the_scattering_W_per_m_K": {"the change of mass alone": 33.4, "the change of the bonds alone": 34.5}, "other_conductivities_W_per_m_K": {"across c, at 300 K": {"pure": 36.1, "with_defects": 33.2}, "along c, at 300 K": {"pure": 35.5, "with_defects": 32.5}, "at 200 K": {"pure": 69.5, "with_defects": 60.0}, "at 400 K": {"pure": 24.7, "with_defects": 23.3}, "at 600 K": {"pure": 15.6, "with_defects": 15.1}, "with boundaries that limit free paths to 20 nm, at 300 K": {"pure": 12.7, "with_defects": 11.8}, "with boundaries that limit free paths to 100 nm, at 300 K": {"pure": 21.2, "with_defects": 19.2}, "with boundaries that limit free paths to 1000 nm, at 300 K": {"pure": 29.9, "with_defects": 27.2}}, "below_which_half_of_the_heat_is_carried_by_relaxation_times_at_300_K": {"frequency_THz": {"pure": 5.0}, "free_path_nm": {"pure": 49}}, "mean_scattering_rates_of_phonons_at_300_K_per_ns": {"2 THz": {"by_the_defects": 0.17, "by_their_mass_alone": 0.096, "by_their_bonds_alone": 0.069, "in_the_pure_crystal": 36}, "3 THz": {"by_the_defects": 1.0, "by_their_mass_alone": 0.6, "by_their_bonds_alone": 0.41, "in_the_pure_crystal": 81}, "4 THz": {"by_the_defects": 4.0, "by_their_mass_alone": 2.7, "by_their_bonds_alone": 1.4, "in_the_pure_crystal": 140}, "6 THz": {"by_the_defects": 43, "by_their_mass_alone": 45, "by_their_bonds_alone": 9.4, "in_the_pure_crystal": 280}, "8 THz": {"by_the_defects": 62, "by_their_mass_alone": 65, "by_their_bonds_alone": 24, "in_the_pure_crystal": 360}, "12 THz": {"by_the_defects": 71, "by_their_mass_alone": 30, "by_their_bonds_alone": 65, "in_the_pure_crystal": 380}}}, "lowest_resonance": "none up to 15 THz, below which over 90% of the pure crystal's heat is carried", "the_guest's_neighbours": [{"to": "3 O", "distance_Å": 1.87, "stretching_constant_eV_per_Å2": 8.9}, {"to": "3 O", "distance_Å": 1.93, "stretching_constant_eV_per_Å2": 5.7}], "Al's_neighbours_in_the_pure_crystal": [{"to": "3 O", "distance_Å": 1.86, "stretching_constant_eV_per_Å2": 6.4}, {"to": "3 O", "distance_Å": 1.97, "stretching_constant_eV_per_Å2": 1.6}], "principal_stiffnesses_against_moving_that_atom_alone_eV_per_Å2": {"Mn": [29.6, 31.7, 31.7], "Al in the pure crystal": [19.0, 21.7, 21.7]}}}, "agreement": "At 300 K, 1e20 of these defects per cm³ lower the mean conductivity by 8% in r²SCAN, 7.6% in HSE06 and 8.1% in PBEsol. So the methods agree closely on the added resistivity, whose largest value is 1.11 times the smallest. Beside that of the Al that it replaces, the guest's mean stiffness is 52% higher in r²SCAN, 57% higher in HSE06 and 49% higher in PBEsol. In every method the change of mass alone scatters more than that of the bonds. None of them has a resonance in the range that was searched.", "structure": {"host": {"cell_in_Å": {"r²SCAN": {"a": 4.754, "c": 12.98}, "HSE06": {"a": 4.751, "c": 12.973}, "PBEsol": {"a": 4.773, "c": 13.008}}, "sites_in_r²SCAN": [["Al", "12c", 0.0, 0.0, 0.1482], ["O", "18e", 0.3063, 0.0, 0.25]], "starting_structure": "a measured one from the Crystallography Open Database"}, "the_guest's_place_in_r²SCAN_as_fractions_of_the_cell": [0.0, 0.0, 0.153], "nearby_atoms_in_r²SCAN_in_Å_from_the_guest_with_x_along_a_and_y_in_the_plane_of_a_and_b": [["Mn", 0.0, 0.0, 0.0], ["O", 0.91, 1.37, -0.89], ["O", -1.64, 0.1, -0.89], ["O", 0.74, -1.47, -0.89], ["O", 1.46, 0.02, 1.27], ["O", -0.74, 1.25, 1.27], ["O", -0.71, -1.27, 1.27], ["Al", 0.0, 0.0, 2.65], ["Al", -2.41, 1.39, 0.42], ["Al", 0.0, -2.78, 0.42], ["Al", 2.41, 1.39, 0.42]]}, "notes": {"on all the methods": ["These values are for this defect alone, spread at random, with no clusters or precipitates. The higher concentrations may be far more than the crystal can dissolve.", "A charged defect comes with free carriers or with other defects that balance its charge, and their own scattering is left out, as is any heat that carriers conduct. For a shallow dopant, the free carriers can scatter more than the dopant does.", "The charge's pull on the ions is included only within the supercell. In 16 tests in r²SCAN, carrying it on to 11 Å by Coulomb's law typically raised the added resistivity by about 10% (from −4 to +21%), so it's probably a little low here, unless other charges screen that pull. The rates at the lowest frequencies typically rose by half, and at most nearly threefold, while some others fell. In 56 more tests it moved the lowest resonance by over 10% in about a tenth, and at most by a factor of two.", "Scattering by the defect's spin, or by its hopping between equivalent distortions, is left out.", "Spin–orbit coupling is left out.", "In r²SCAN, the added resistivity at 1e20 per cm³ changes by 0.3% without the finest mesh of wavevectors, by relaxation times, and by 13% if the second neighbours' own force constants come from the strain alone.", "One of the pure crystal's shear moduli can be found from its long waves in two ways, which elasticity requires to agree. As speeds of sound, they differ by 7% in r²SCAN, probably from errors in the supercell's most distant force constants. ", "The pure crystal's own force constants and scattering rates were calculated once beforehand, in 304 core-hours, which the runs below leave out.", "VASP prints its BRMIX warning once in a charged cell's first, rough run, since that starts from neutral atoms' density. That one is harmless."]}, "run_times": ["r²SCAN relaxation in VASP (80 atoms): 1,465 s on 16 vCPUs (AMD EPYC).", "r²SCAN force constants in VASP, 2 runs (80 atoms): 532 to 2,213 s each on 16 vCPUs (AMD EPYC, Intel Xeon).", "the change in the force constants, and the supercell's stability, 4 runs: 1 to 2 s each on 4 vCPUs (AMD EPYC, Intel Xeon).", "r²SCAN relaxation in VASP (160 atoms): 2,206 s on 32 vCPUs (AMD EPYC).", "r²SCAN force constants in VASP, 3 runs (160 atoms): 1,034 to 1,779 s each on 32 vCPUs (AMD EPYC).", "the T-matrix, and the Boltzmann equation in phono3py, 3 runs: 217 to 279 s each on 16 vCPUs (AMD EPYC).", "the scattering's phase shifts, for any resonances, 3 runs: 70 to 71 s each on 16 vCPUs (AMD EPYC).", "HSE06 relaxation in VASP (80 atoms): 1,728 s on 16 vCPUs (AMD EPYC).", "HSE06 single point, with the orbitals' phases, in VASP (80 atoms): 681 s on 16 vCPUs (Intel Xeon).", "HSE06 force constants in VASP, 3 runs (80 atoms): 1,813 to 2,769 s each on 16 vCPUs (AMD EPYC, Intel Xeon).", "PBEsol relaxation in VASP (80 atoms): 241 s on 16 vCPUs (AMD EPYC).", "PBEsol force constants in VASP (80 atoms): 967 s on 16 vCPUs (AMD EPYC)."]}